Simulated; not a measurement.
{"formula": "LiAm5Se8", "space_group": "I-4", "property": "relaxed structure and formation energy", "method": {"name": "r²SCAN", "program": "dft", "known_error": "On compounds of Pa to Cm in our tests, with or without rVV10, it missed over 50 measured formation enthalpies by 0.07 to 0.08 eV per atom and 147 volumes by 2.2% on average."}, "notes": ["DFT took every step of the relaxation. No distortion of lower symmetry was looked for, except any that an order of spins or orbitals brings, so the crystal may be unstable against one.", "The values with spin–orbit coupling rest on a further run, with no atom moved and the spins started along c. All the others leave it out. With Pa to Cm we haven't tested the coupling's effect on the formation energy against measurement, and it can differ much between functionals and between programs.", "The hull is built from a list of measured and predicted phases of these elements, in the same method. Most of those were relaxed by a learned potential and then loosely by DFT, which in a few left the potential's cell as it was.", "In our tests the cohesive energies of Th to Cm missed by up to 1 eV per atom.", "The density takes Am's mass number as 243.", "The states at the Fermi level are averaged over about 0.1 eV.", "A label such as Am1 counts that element's sites, in the structure's order.", "Our list of phases has no other structure of this formula, so none was compared.", "Nearly all the compounds of Am from which the hull is built are copies of like elements' compounds, so a missing competing phase is likelier than usual.", "A partly filled 5f shell has several states in r²SCAN, and a calculation can end in one that is up to 0.1 eV per atom above the lowest, with another gap and another ranking of the magnetic orders. In our tests against measurement, r²SCAN bound trivalent americium too weakly, by about 0.8 eV for each Am atom, and tetravalent by 0.4. So it can make americium divalent where it really isn't.", "The moments on americium are the spins alone, without the orbital moment. In trivalent americium, the usual kind, the orbital moment cancels the spin, so americium may really have no moment.", "Americium has no stable isotope, so this crystal is radioactive.", "r²SCAN puts the filled 5f levels of americium too high and the empty ones too low, which can close a gap, and then makes its magnetic order unreliable.", "r²SCAN can give a metal moments that are too large, or that the real one lacks, and can choose the wrong order."], "values": {"formation_energy_eV_per_atom": -1.765, "energy_above_hull_meV_per_atom": 37, "cohesive_energy_eV_per_atom": 4.14, "band_gap_eV": 0.0, "states_at_fermi_level_per_eV_per_atom": 0.99, "unenhanced_sommerfeld_coefficient_mJ_per_K2_per_mol_of_atoms": 2.32, "density_g_per_cm3": 9.01, "volume_Å3_per_atom": 24.41, "magnetic_order": "ferromagnetic", "kind_of_order_is_decided_in_this_method": true, "net_moment_μB_per_formula_unit": 30.0, "formation_energy_with_spin_orbit_eV_per_atom": -1.803, "band_gap_with_spin_orbit_eV": 0.0, "states_at_fermi_level_with_spin_orbit_per_eV_per_atom": 1.04, "dimensions_of_bonding": 3, "is_polar": false, "nearest_neighbours_Å": {"Li–Se": 2.89, "Am–Se": 2.92}, "neighbours": {"Li": "8 Se (4 at 2.89 and 4 at 3.26 Å)", "Am1": "8 Se (4 at 2.93 and 4 at 3.17 Å)", "Am2": "8 Se at 2.92 to 3.19 Å", "Se1": "1 Li at 2.89 Å and 5 Am at 2.92 to 3.19 Å", "Se2": "5 Am (2 at 2.93, 1 at 2.96 and 2 at 3.14 Å) and 1 Li at 3.26 Å"}, "lowest_mixture_of_other_formulas": [{"formula": "Am3Se4", "space_group": "I-43d", "share_of_atoms": 0.625, "formation_energy_eV_per_atom": -1.972, "structure_is_by_analogy": true}, {"formula": "AmSe2", "space_group": "P2_1/c", "share_of_atoms": 0.268, "formation_energy_eV_per_atom": -1.554, "structure_is_by_analogy": true}, {"formula": "Li2Se", "space_group": "Fm-3m", "share_of_atoms": 0.107, "formation_energy_eV_per_atom": -1.429, "structure_is_from": "the Materials Project"}], "energy_above_that_mixture_meV_per_atom": 37}, "structure": {"cell": {"a": 8.758, "c": 8.913}, "sites": [["Li", "2a", 0, 0, 0], ["Am", "2c", 0, 0.5, 0.25], ["Am", "8g", 0.1257, 0.2519, 0.6286], ["Se", "8g", 0.0707, 0.3186, 0.9505], ["Se", "8g", 0.0757, 0.1805, 0.3113]], "relaxed_in": "r²SCAN", "before_relaxation": {"source": "a guess, made by putting other elements into another crystal's structure, with its cell estimated from like compounds, by learned potentials and a fit to DFT's volumes", "space_group": "I-4", "cell": {"a": 8.806, "c": 8.917}, "sites": [["Li", "2a", 0, 0, 0], ["Am", "2c", 0, 0.5, 0.25], ["Am", "8g", 0.1277, 0.2532, 0.6283], ["Se", "8g", 0.0723, 0.3184, 0.9536], ["Se", "8g", 0.0753, 0.179, 0.3101]]}}, "notes_on_the_results": {"notes": ["Through its 8 Se, Li shares faces with 8 Am, edges with 4 Am, and corners with 8 Am. Through its 8 Se, Am1 shares faces with 8 Am, edges with 4 Li, and corners with 8 Am. Through its 8 Se, Am2 shares faces with 2 Li and 6 Am, edges with 4 Am, and corners with 2 Li and 6 Am.", "The formation energy is relative to bcc Li, distorted double hcp Am (antiferromagnetic in r²SCAN, unlike the real metal) and trigonal Se.", "The relaxed crystal is itself among the listed phases, one built by analogy with a form of LiNd₅Se₈."]}, "run_times": {"relaxation_and_ground_state": ["r²SCAN single point, 2 runs (14 atoms, spin-polarised): 34 s (3×3×3 k-mesh) and 42 s (4×4×4 k-mesh, light settings) on 4 vCPUs (AMD EPYC).", "r²SCAN single point, 18 runs (spin-polarised): from 23 s (14 atoms, 4×4×4 k-mesh, light settings) to 7.8 min (56 atoms, 48 k-points, light settings) on 16 vCPUs, summing to 46 min.", "r²SCAN relaxation, 2 runs (14 atoms, 108 k-points, spin-polarised, 5 steps): 97 s to 1.8 min each on 16 vCPUs (AMD EPYC).", "r²SCAN single point with band energies, 2 runs (14 atoms, 256 k-points, spin-polarised): 63 s (bands at 16 k-points) and 1.8 min (bands at 128 k-points) on 16 vCPUs (AMD EPYC).", "r²SCAN single point with density of states (14 atoms, 4×4×4 k-mesh, 8×8×8 k-mesh for the density of states, spin-polarised): 2.1 min on 16 vCPUs (Intel Xeon).", "r²SCAN+SOC single point with density of states (14 atoms, 4×4×4 k-mesh, 8×8×8 k-mesh for the density of states): 6.1 min on 16 vCPUs (AMD EPYC).", "Together these used 16 vCPU-hours."]}}